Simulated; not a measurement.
{"formula": "Ba2AgInO4", "space_group": "P4/mmm", "property": "band gap under pressure", "method": {"name": "r²SCAN, from cells of slightly less and more volume with the shape and atoms relaxed, at 0 K", "program": "dft", "known_error": "In our tests of r²SCAN on nine mostly stiff crystals without moments, the gap's dE/d ln V was on average 1.0 eV from the measured one and its dE/dP 7 meV per GPa, though a soft crystal's error per GPa can be many times that."}, "notes": ["The remaining notes are on the crystal's structure and ground state.", "r²SCAN puts Cu's and Ag's filled d levels too high, so such a compound's gap is typically 0.8 to 1.5 eV too narrow, and can close."], "caution": "Some of these results are doubtful; see the notes after them.", "values": {"gap_slope_with_pressure_meV_per_GPa": 9.7, "gap_slope_with_log_volume_eV": -0.86, "least_direct_gap_slope_with_log_volume_eV": -6.78, "hydrostatic_bulk_modulus_GPa": 88.3}, "structure": {"cell": {"a": 4.161, "c": 8.592}, "sites": [["Ag", "1a", 0, 0, 0], ["Ba", "2h", 0.5, 0.5, 0.2795], ["In", "1b", 0, 0, 0.5], ["O", "2e", 0, 0.5, 0.5], ["O", "2g", 0, 0, 0.2347]], "relaxed_in": "r²SCAN", "starting_structure": "a calculated one, made by putting other elements into a structure from the Materials Project or the Crystallography Open Database and relaxing it with the learned potential PET-OMat"}, "ground_state": {"method": "r²SCAN", "program": "dft", "energy_above_hull_meV_per_atom": 14, "band_gap_eV": 1.69, "magnetic_order": "none"}, "notes_on_the_results": {"notes": ["With 2% less and more volume (steps of 0.02 in ln V), and the shape and atoms relaxed, the pressure changes by +1.85 and −1.68 GPa, which is a bulk modulus of 88.3 GPa. Each 1% of volume changes a by 0.34% and c by 0.32%.", "The r²SCAN gap changes by +15 meV when squeezed and by −19 meV when stretched, so dE/d ln V is −0.86 eV and dE/dP is 9.7 meV per GPa.", "The least direct gap changes by +135 meV when squeezed and by −136 meV when stretched, so its dE/d ln V is −6.78 eV and its dE/dP is 76.8 meV per GPa.", "A slope of under 1 eV in the volume is within the method's error, so even its sign is unsure."]}, "run_times": {"this_property": ["r²SCAN relaxation in a fixed cell, 5 runs (8 atoms, 294 k-points): from 13 s (1 step) to 24 s (4 steps) on 4 vCPUs (AMD EPYC), summing to 89 s.", "r²SCAN single point with band energies, 3 runs (8 atoms, 64 k-points): from 8 s (bands at 24 k-points) to 9 s (bands at 25 k-points) on 4 vCPUs (AMD EPYC), summing to 26 s.", "Together these used 7.7 vCPU-minutes."]}}